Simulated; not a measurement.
{"series": "Capture at the levels of Ga_Si–Ga_Si in silicon", "what_changes": "the charge", "about": "These values are gathered from the members' own records, and the series may have further members that aren't given here. A pair of members is compared in the methods that have both. The methods disagree on it if two put it in opposite orders, each by more than any stated margin, and it's otherwise too close to tell if one is within that margin. Signs are counted likewise. A percentage is null where the mean size is within the margin. Agreement between methods doesn't show that they're right.", "quantities": [{"quantity": "the level above the valence band, in eV", "methods_and_checks": ["DFT, in supercells of 120 to 224 sites, with the screened hybrid HSE06, r²SCAN with 1/ε∞ of exact exchange (DD-r²SCAN), the middle-range hybrid HISS and plain r²SCAN. Each has its own band edges and its own curves, along the line between the two charges' minima. A small v is a vacancy. HSE06's levels passed their lab check, missing 55 measured ones, mostly in Si, Ge and GaN, by 0.13 eV on average (10% of the gap), while HISS's and r²SCAN's failed it. HSE06's differences within a host missed by 0.14 eV, nearly their own mean size, its only three in oxides were about 0.4 eV too shallow, and no gate oxide or silicon nitride was checked."], "members": [{"member": "(0/-1)", "HSE06": 0.55, "DD-r²SCAN": 0.45, "HISS": 0.71, "r²SCAN": 0.27}, {"member": "(-1/-2)", "note": "Its own record has further notes.", "HSE06": 0.91, "DD-r²SCAN": 0.88, "HISS": 1.11, "r²SCAN": 0.67}], "agreement": {"margin": 0.03, "all methods": {"on_each_member's_sign": {"disagree": 0}, "on_each_pair's_order": {"disagree": 0}}, "DD-r²SCAN against HSE06": {"on_each_member's_sign": {"disagree": 0}, "on_each_pair's_order": {"disagree": 0}, "mean_difference": -0.065, "mean_absolute_difference_as_percent_of_the_mean_size": 8.9, "mean_absolute_difference_in_changes_between_members_as_percent_of_their_mean_size": 19.4}, "HISS against HSE06": {"on_each_member's_sign": {"disagree": 0}, "on_each_pair's_order": {"disagree": 0}, "mean_difference": 0.18, "mean_absolute_difference_as_percent_of_the_mean_size": 24.7, "mean_absolute_difference_in_changes_between_members_as_percent_of_their_mean_size": 11.1}, "r²SCAN against HSE06": {"on_each_member's_sign": {"disagree": 0}, "on_each_pair's_order": {"disagree": 0}, "mean_difference": -0.26, "mean_absolute_difference_as_percent_of_the_mean_size": 35.6, "mean_absolute_difference_in_changes_between_members_as_percent_of_their_mean_size": 11.1}}}, {"quantity": "the mean of the two charges' relaxation energies, in eV", "methods_and_checks": ["DFT, in supercells of 120 to 224 sites, with the screened hybrid HSE06, r²SCAN with 1/ε∞ of exact exchange (DD-r²SCAN), the middle-range hybrid HISS and plain r²SCAN. Each has its own band edges and its own curves, along the line between the two charges' minima. A small v is a vacancy. These missed their lab check: 20 in HSE06, mostly in GaN, were too large by 0.17 eV on average (53% of their mean), as an offset and not a factor, though changes within a host were good to 28%."], "members": [{"member": "(0/-1)", "HSE06": 0.29, "DD-r²SCAN": 0.26, "HISS": 0.36, "r²SCAN": 0.18}, {"member": "(-1/-2)", "note": "Its own record has further notes.", "HSE06": 0.22, "DD-r²SCAN": 0.2, "HISS": 0.26, "r²SCAN": 0.17}], "agreement": {"margin": 0.03, "all methods": {"on_each_member's_sign": {"disagree": 0}, "on_each_pair's_order": {"agree": 0, "disagree": 0}}, "DD-r²SCAN against HSE06": {"on_each_member's_sign": {"disagree": 0}, "on_each_pair's_order": {"disagree": 0}, "mean_difference": -0.025, "mean_absolute_difference_as_percent_of_the_mean_size": 9.8, "mean_absolute_difference_in_changes_between_members_as_percent_of_their_mean_size": 14.3}, "HISS against HSE06": {"on_each_member's_sign": {"disagree": 0}, "on_each_pair's_order": {"disagree": 0}, "mean_difference": 0.055, "mean_absolute_difference_as_percent_of_the_mean_size": 21.6, "mean_absolute_difference_in_changes_between_members_as_percent_of_their_mean_size": 42.9}, "r²SCAN against HSE06": {"on_each_member's_sign": {"disagree": 0}, "on_each_pair's_order": {"agree": 0, "disagree": 0}, "mean_difference": -0.08, "mean_absolute_difference_as_percent_of_the_mean_size": 31.4, "mean_absolute_difference_in_changes_between_members_as_percent_of_their_mean_size": 85.7}}}, {"quantity": "the classical barrier to capturing an electron, in eV, where the level is in the gap and the curves give one under 2.5", "methods_and_checks": ["DFT, in supercells of 120 to 224 sites, with the screened hybrid HSE06, r²SCAN with 1/ε∞ of exact exchange (DD-r²SCAN), the middle-range hybrid HISS and plain r²SCAN. Each has its own band edges and its own curves, along the line between the two charges' minima. A small v is a vacancy. These missed their lab check: half of 16 in HSE06 were 0.12 to 2.3 eV where the measured activation energy is under 0.09, so a high one doesn't show that the real capture is slow."], "members": [{"member": "(0/-1)", "note": "HSE06's, DD-r²SCAN's, HISS's and r²SCAN's rest on an extended curve.", "HSE06": 0.04, "DD-r²SCAN": 0.09, "HISS": 0.06, "r²SCAN": 0.06}, {"member": "(-1/-2)", "note": "Its own record has further notes.", "HSE06": 0.0, "DD-r²SCAN": 0.0, "HISS": 0.0, "r²SCAN": 0.01}], "agreement": {"margin": 0.03, "all methods": {"on_each_member's_sign": {"disagree": 0}, "on_each_pair's_order": {"disagree": 0}}, "DD-r²SCAN against HSE06": {"on_each_member's_sign": {"disagree": 0}, "on_each_pair's_order": {"disagree": 0}, "mean_difference": 0.025, "mean_absolute_difference_as_percent_of_the_mean_size": null, "mean_absolute_difference_in_changes_between_members_as_percent_of_their_mean_size": 125.0}, "HISS against HSE06": {"on_each_member's_sign": {"disagree": 0}, "on_each_pair's_order": {"disagree": 0}, "mean_difference": 0.01, "mean_absolute_difference_as_percent_of_the_mean_size": null, "mean_absolute_difference_in_changes_between_members_as_percent_of_their_mean_size": 50.0}, "r²SCAN against HSE06": {"on_each_member's_sign": {"disagree": 0}, "on_each_pair's_order": {"disagree": 0}, "mean_difference": 0.015, "mean_absolute_difference_as_percent_of_the_mean_size": null, "mean_absolute_difference_in_changes_between_members_as_percent_of_their_mean_size": 25.0}}}, {"quantity": "the classical barrier to capturing a hole, in eV, where the level is in the gap and the curves give one under 2.5", "methods_and_checks": ["DFT, in supercells of 120 to 224 sites, with the screened hybrid HSE06, r²SCAN with 1/ε∞ of exact exchange (DD-r²SCAN), the middle-range hybrid HISS and plain r²SCAN. Each has its own band edges and its own curves, along the line between the two charges' minima. A small v is a vacancy. These missed their lab check: half of 16 in HSE06 were 0.12 to 2.3 eV where the measured activation energy is under 0.09, so a high one doesn't show that the real capture is slow."], "members": [{"member": "(0/-1)", "note": "HSE06's rests on an extended curve."}, {"member": "(-1/-2)", "note": "Its own record has further notes. HSE06's, DD-r²SCAN's, HISS's and r²SCAN's rest on an extended curve."}]}]}